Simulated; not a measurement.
{"formula": "Pd2Bi", "space_group": "Cmcm", "property": "optical response and colour of a metal", "method": {"name": "r²SCAN", "program": "dft", "known_error": "In our tests on 21 metals, its reflectance near 633 nm missed the measured one by 4 percentage points in the median, but by 19 to 28 in copper, TiN and AuAl₂, and in an earlier test by 38 in VN."}, "notes": ["The spectrum is that of independent particles, without local fields or spin–orbit coupling. The free electrons' damping isn't calculated, but taken as 0.1 eV. The transitions between bands are smeared by 0.1 eV, and their lifetimes, which would smooth peaks and dips, are left out.", "A reflectance is a flat surface's at normal incidence, and the colour is that of its mirror reflection in daylight. They and ε are means over polarisations. The film is free-standing and has that mean ε, and the sunlight is AM1.5G. The sphere is far smaller than the wavelength, and a value for a range is a mean over photon energy.", "The lowest plasmon is taken as the first energy at which ε₁ rises through zero with an ε₂ under 2, or under 5 if that zero is sharp. The strongest peak of energy loss can lie far higher. Over 8 eV ε₁ often grazes zero, so the plasmon can be many eV wide, and another zero could have counted. Its energy hasn't been tested against measurement."], "caution": "The crystal's structure or ground state is in some doubt; see the notes after the results.", "structure": {"cell": {"a": 4.11, "b": 13.169, "c": 4.131}, "sites": [["Pd", "4c", 0, 0.0804, 0.25], ["Pd", "4c", 0, 0.7483, 0.25], ["Bi", "4c", 0, 0.3945, 0.25]], "relaxed_in": "r²SCAN", "starting_structure": "a calculated one from the Alexandria database"}, "values": {"unscreened_plasma_energy_of_free_electrons_eV": 5.03, "least_unscreened_plasma_energy_over_polarisations_eV": 4.23, "polarisation_of_plasmon_and_onset": "along a", "lowest_plasmon_eV": 13.01, "interband_onset_eV": null, "reflectance_percent": {"450 nm": 58, "550 nm": 63, "633 nm": 60, "650 nm": 60}, "permittivity_at_633_nm": {"ε1": -4.0, "ε2": 25}, "interband_ε2": {"0.5 eV": 68, "0.75 eV": 43, "1 eV": 33, "1.25 eV": 29, "1.5 eV": 28, "2 eV": 24, "3 eV": 12, "5 eV": 7.2}, "plasmonic_quality_−ε1/ε2_at_633_nm": 0.16, "colour_CIELAB": {"L*": 83, "a*": -3, "b*": 3, "C*": 4}, "sunlight_absorbed_by_an_opaque_piece_percent": 36, "daylight_through_a_10_nm_film_percent": 19, "width_of_hyperbolic_range_eV": 0.0, "absorption_of_a_small_sphere_in_water_um2_per_um3": {"400 to 700 nm": 15, "700 to 1350 nm": 4.6}, "mean_interband_ε2_from_800_to_2500_nm": 38}, "ground_state": {"method": "r²SCAN", "program": "dft", "energy_above_hull_meV_per_atom": 38, "magnetic_order": "none"}, "notes_on_the_results": {"notes": ["The free electrons' plasma energy is 5.03 eV (6.0 along a, 4.2 along b and 4.7 along c). The plasmon is given for light polarised along a, where the crystal conducts best. That polarisation's ε₁ first rises through zero at 11.18 eV, but with an ε₂ of 2.2 that is too damped to count as a plasmon. With such a loss a zero counts only if its width is under a fifth of its energy, and this one's width is 6.29 eV. The lowest zero that is sharp, or has little loss, is the plasmon at 13.01 eV.", "For light polarised along a, the ε₂ of the transitions between bands is already over 1 at 0.3 eV, the lowest energy that is looked at, so no onset is given. A clear window, in which it stays under 1 just above the plasmon, is looked for only where the plasmon lies under 5 eV.", "The absorption of a small sphere of it in water has no strong, clear peak between 0.5 and 5 eV, but rises to 73 μm² per μm³ by 5 eV. The sphere's plasmon needs ε₁ near −3.5 and a small ε₂.", "From 1.05 eV to 1.66 eV, ε₁ is negative for one polarisation and positive for another. But to count as hyperbolic it has to be larger in size than ε₂ in both, and no such range is 0.05 eV wide. Within that stretch it comes nearest at 1.40 eV, where ε is −12 + 23i along a, 5.3 + 32i along b and −4.3 + 30i along c.", "The remaining notes are on the crystal's structure and ground state.", "Another structure of this formula, one from Alexandria in space group I4/mmm, lies 7 meV per atom below the crystal."]}, "run_times": {"this_property": ["r²SCAN single point with independent-particle optics (6 atoms, 576 k-points, 108 bands, k·p interpolation between the k-points): 1.7 min on 4 vCPUs (AMD EPYC)."]}}